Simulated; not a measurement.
{"material": "amorphous SiO₂/largely crystalline HfO₂ with an oxide layer of 50% Ge and 50% Mo", "family": "dipole layers between amorphous silica and largely crystalline hafnia", "design": {"dopant": "Mo", "codopant": "Ge", "share": 50}, "added_cations_1e14_per_cm2": {"Ge": 3.63, "Mo": 3.63}, "method": "Learned potentials made this structure. NEP89 quenched the two films, and PET-MAD relaxed them, and then, with every mass set to 25 u, melted the middle of the stack at 5000 K, held it at 3200 K for 4.5 ps, cooled it to 1400 K in 9 ps and then to 100 K, and relaxed it. r²SCAN at 500 eV (PAW, Γ point, dipole correction) then relaxed it for up to 12 steps, towards 0.12 eV/Å. Atoms tagged 0 stayed where the potentials put them, and those tagged 2 moved as one body. The undoped stacks' and crystalline oxides' values were calculated beforehand in the DFT code, with the same PAW files. A threshold shift is the vacuum step of a blank, which is the same stack with a layer of HfO₂, less this stack's.", "check_against_measurements": "This method missed its check: for six elements, differences between mean shifts were 0.32 V off, where 0.25 was allowed and predicting no change gives 0.44. That supports a large change's direction, and not its size. The other quantities are unchecked. No measured shift was compared for Ge. No measured shift was compared for Mo.", "limits": "There is no silicon channel, gate metal or fixed charge, and the layer was put at the interface by hand. The potentials have no explicit long-range electrostatics. PET-MAD's energies favour large dipoles more than r²SCAN's do, so it probably exaggerates differences between layers. The slab's free faces can set its gap. The melt's height is fixed by an assumed volume for each oxide, which the added thickness mostly repeats.", "note": "This is one small glass. Its step scatters from glass to glass by 0.6 to 1.2 V, depending on the layer, so only the mean of many is a prediction. A state's shares are as the DFT code divides it among the atoms, and another division would give other shares.", "zero_of_the_shifts": "The blank only adds HfO₂ to HfO₂, which should shift nothing, yet its vacuum step lies 0.26 ± 0.05 V from that of the stack with no layer, for an unknown cause. So the zero of these shifts is unsure by about that much, and those from the blank were mostly more negative than the measured ones.", "threshold_shift_of_all_cells_V": {"mean": -0.362, "standard_error": 0.067, "cells": 127, "mean_from_the_stack_with_no_layer": -0.097}, "r2SCAN": {"vacuum_step_hafnia_less_silica_eV": -1.069, "slab_gap_eV": 1.965, "highest_filled_state_shares": {"O": 0.95, "Si": 0.0, "Hf": 0.04, "Mo": 0.0, "Ge": 0.01}, "lowest_empty_state_shares": {"O": 0.35, "Si": 0.01, "Hf": 0.03, "Mo": 0.61, "Ge": 0.0}, "threshold_shift_V": -0.208, "largest_force_left_eV_per_angstrom": 0.114, "dopants": {"Ge": {"effective_coordination_number": 4.46, "oxygen_bond_angstrom": 1.804, "share_of_its_oxygens_on_Si": 0.26, "share_of_its_oxygens_on_Hf": 0.68}, "Mo": {"effective_coordination_number": 3.82, "oxygen_bond_angstrom": 1.786, "share_of_its_oxygens_on_Si": 0.16, "share_of_its_oxygens_on_Hf": 0.58}}, "Si_O_Si_bridges": 42, "oxygens_on_one_Si": 12, "O_O_bonds": 0}, "structure_from_the_learned_potentials": {"cell_angstrom": [10.5, 10.5, 30.0], "elements": "O O O O O O Si O Si Si Si O O O O O Si Si Si O O O O O O Si Si Si O O O Si O O O O Si O O O O Si O O O O Si Si O O Si Si O O Si O O O O O Si Si Si Si O O O Si O O O Si O O Hf O O Hf Hf Hf O O O Hf O O O O Hf O O O Hf O O Hf O O O O Hf O Hf O O Hf O O O O O O Hf Hf Hf O Hf Hf O O O Hf Hf O Hf O O O Hf O Hf O O O O O O O O Hf Hf O O Hf O O O O Mo Ge O Ge Mo O O O O O O O O Mo Ge O O O O O O O Mo Ge", "tags": "0100011001001011101011011001110111101000011011110111000011000001101010102222111211211221221221212221112212222111221111111222111212112121212222111111111111111111111111111111", "positions_angstrom": [[2.609, 7.785, 8.279], [5.907, 5.768, 11.576], [5.663, 5.964, 8.496], [4.306, 8.141, 6.331], [8.296, 1.01, 6.167], [6.967, 8.358, 11.528], [7.536, 10.134, 14.276], [8.242, 5.737, 7.491], [5.286, 4.387, 8.43], [8.718, 7.309, 13.738], [10.488, 8.053, 6.445], [6.395, 3.799, 7.42], [1.178, 0.863, 14.153], [2.153, 3.563, 5.711], [5.381, 3.787, 9.909], [1.373, 9.608, 9.61], [2.281, 3.949, 11.716], [8.825, 5.439, 6.004], [1.274, 8.033, 9.163], [3.838, 4.085, 7.768], [5.635, 0.758, 10.666], [3.754, 4.547, 11.904], [0.274, 1.742, 6.0], [9.88, 4.031, 10.195], [6.306, 9.652, 15.213], [6.728, 1.001, 6.498], [0.624, 3.317, 6.245], [3.305, 8.712, 13.113], [8.008, 7.149, 9.595], [9.426, 9.404, 10.633], [6.477, 1.127, 8.125], [5.983, 0.074, 9.223], [1.265, 5.137, 12.256], [7.316, 9.718, 9.4], [5.818, 2.944, 12.251], [6.797, 8.0, 7.515], [0.605, 3.261, 9.407], [1.538, 8.068, 5.927], [9.853, 0.628, 8.195], [2.889, 5.972, 6.255], [6.051, 10.086, 6.074], [0.932, 6.759, 12.057], [2.283, 2.47, 12.399], [4.785, 4.361, 5.351], [3.046, 10.268, 12.565], [1.972, 3.755, 10.116], [6.506, 1.524, 11.827], [2.533, 1.143, 13.349], [9.567, 6.902, 5.707], [0.375, 1.744, 10.153], [8.001, 8.613, 10.315], [6.115, 7.21, 12.321], [9.976, 4.324, 5.675], [4.895, 9.647, 8.395], [7.15, 6.618, 8.308], [6.222, 2.207, 5.514], [9.904, 7.049, 12.591], [1.053, 7.068, 10.443], [7.487, 4.775, 5.242], [0.604, 3.731, 7.799], [3.409, 4.463, 6.234], [5.507, 8.925, 7.077], [6.265, 3.812, 5.8], [5.268, 4.28, 11.454], [3.72, 1.567, 14.437], [0.049, 7.833, 8.096], [7.153, 6.842, 13.505], [2.859, 7.511, 6.695], [1.733, 2.444, 16.362], [9.984, 9.557, 6.096], [6.921, 0.581, 13.084], [9.77, 0.587, 6.588], [8.821, 3.641, 22.744], [1.828, 8.892, 22.751], [7.071, 10.306, 23.23], [3.571, 1.246, 24.758], [0.509, 2.451, 20.506], [4.548, 9.414, 16.222], [0.027, 1.854, 15.463], [5.323, 2.393, 24.332], [8.787, 1.81, 19.364], [7.001, 2.329, 21.009], [3.577, 8.937, 24.71], [1.887, 8.69, 20.573], [7.264, 6.011, 17.562], [1.824, 6.17, 22.942], [7.074, 6.497, 24.754], [5.741, 4.652, 18.885], [7.073, 5.056, 23.228], [1.824, 3.642, 22.747], [2.168, 6.231, 15.822], [5.326, 3.639, 22.745], [3.572, 10.305, 23.233], [7.166, 4.834, 20.985], [8.823, 8.89, 22.748], [8.879, 3.43, 20.641], [0.075, 6.496, 24.756], [5.322, 0.919, 22.944], [7.074, 1.247, 24.754], [8.204, 4.492, 12.394], [8.993, 5.264, 16.553], [8.852, 4.602, 18.975], [8.822, 2.394, 24.329], [3.574, 3.688, 24.704], [3.588, 4.613, 21.184], [1.825, 7.641, 24.334], [1.824, 0.92, 22.943], [0.073, 1.248, 24.756], [3.575, 6.495, 24.754], [9.992, 2.639, 13.137], [10.265, 0.724, 17.227], [7.16, 9.863, 21.067], [0.073, 10.307, 23.232], [3.574, 5.056, 23.228], [8.993, 8.617, 20.695], [0.008, 10.124, 21.044], [5.272, 3.509, 20.549], [3.74, 0.667, 19.28], [5.298, 9.849, 19.121], [1.864, 10.359, 19.132], [3.475, 7.571, 20.709], [5.324, 7.642, 24.33], [1.823, 2.393, 24.332], [0.072, 8.938, 24.707], [5.154, 8.529, 20.678], [3.587, 10.139, 21.077], [3.272, 2.36, 20.326], [8.823, 0.917, 22.942], [0.177, 6.006, 19.506], [5.322, 8.89, 22.745], [7.004, 0.829, 19.643], [0.051, 6.152, 17.435], [5.324, 6.168, 22.939], [9.022, 9.818, 18.993], [7.071, 8.939, 24.704], [7.026, 4.204, 15.886], [7.073, 3.69, 24.706], [3.459, 8.211, 17.306], [0.07, 3.689, 24.703], [0.073, 5.057, 23.229], [8.824, 7.642, 24.333], [8.824, 6.169, 22.942], [7.111, 0.445, 17.539], [0.095, 0.833, 19.39], [8.754, 6.977, 19.629], [9.151, 6.462, 15.021], [4.677, 7.94, 12.61], [3.5, 8.961, 14.698], [1.719, 7.429, 16.932], [7.316, 5.844, 19.381], [3.851, 0.658, 17.056], [10.433, 0.074, 9.718], [8.629, 10.179, 17.076], [9.691, 3.542, 15.919], [5.375, 1.937, 19.192], [4.456, 3.381, 16.643], [8.622, 0.513, 15.254], [2.038, 7.743, 12.758], [1.438, 7.566, 18.902], [6.319, 7.17, 20.031], [5.012, 6.098, 16.113], [9.143, 3.266, 11.766], [3.391, 2.112, 16.081], [0.216, 7.57, 21.015], [0.833, 8.641, 16.13], [7.969, 1.952, 11.174], [8.439, 8.559, 16.705], [10.326, 4.85, 21.197], [1.633, 4.618, 19.377], [8.536, 8.944, 13.81], [5.719, 4.778, 16.881], [2.03, 3.606, 20.736]]}, "structure_after_r2SCAN": {"cell_angstrom": [10.5, 10.5, 30.0], "elements": "O O O O O O Si O Si Si Si O O O O O Si Si Si O O O O O O Si Si Si O O O Si O O O O Si O O O O Si O O O O Si Si O O Si Si O O Si O O O O O Si Si Si Si O O O Si O O O Si O O Hf O O Hf Hf Hf O O O Hf O O O O Hf O O O Hf O O Hf O O O O Hf O Hf O O Hf O O O O O O Hf Hf Hf O Hf Hf O O O Hf Hf O Hf O O O Hf O Hf O O O O O O O O Hf Hf O O Hf O O O O Mo Ge O Ge Mo O O O O O O O O Mo Ge O O O O O O O Mo Ge", "tags": "0100011001001011101011011001110111101000011011110111000011000001101010102222111211211221221221212221112212222111221111111222111212112121212222111111111111111111111111111111", "positions_angstrom": [[2.609, 7.785, 8.279], [5.962, 5.752, 11.537], [5.663, 5.964, 8.496], [4.306, 8.141, 6.331], [8.296, 1.01, 6.167], [6.959, 8.365, 11.49], [7.596, 10.129, 14.152], [8.242, 5.737, 7.491], [5.286, 4.387, 8.43], [8.753, 7.309, 13.657], [10.488, 8.053, 6.445], [6.395, 3.799, 7.42], [1.255, 0.81, 14.005], [2.153, 3.563, 5.711], [5.387, 3.772, 9.898], [1.369, 9.623, 9.593], [2.315, 3.957, 11.669], [8.825, 5.439, 6.004], [1.276, 8.045, 9.155], [3.838, 4.085, 7.768], [5.628, 0.78, 10.641], [3.776, 4.575, 11.876], [0.274, 1.742, 6.0], [9.902, 4.082, 10.182], [6.374, 9.638, 15.085], [6.728, 1.001, 6.498], [0.624, 3.317, 6.245], [3.334, 8.704, 13.028], [8.018, 7.155, 9.583], [9.429, 9.419, 10.623], [6.477, 1.127, 8.125], [5.983, 0.074, 9.217], [1.288, 5.127, 12.225], [7.324, 9.73, 9.387], [5.832, 2.955, 12.239], [6.797, 8.0, 7.515], [0.612, 3.285, 9.401], [1.538, 8.068, 5.927], [9.853, 0.628, 8.195], [2.889, 5.972, 6.255], [6.051, 10.086, 6.074], [0.958, 6.75, 12.021], [2.332, 2.454, 12.284], [4.785, 4.361, 5.351], [3.094, 10.231, 12.407], [1.994, 3.779, 10.071], [6.522, 1.552, 11.773], [2.598, 1.103, 13.196], [9.567, 6.902, 5.707], [0.354, 1.777, 10.143], [8.011, 8.623, 10.299], [6.134, 7.199, 12.281], [9.976, 4.324, 5.675], [4.895, 9.647, 8.395], [7.15, 6.618, 8.308], [6.222, 2.207, 5.514], [9.918, 7.028, 12.499], [1.094, 7.061, 10.416], [7.487, 4.775, 5.242], [0.604, 3.731, 7.799], [3.409, 4.463, 6.234], [5.507, 8.925, 7.077], [6.265, 3.812, 5.8], [5.289, 4.284, 11.438], [3.814, 1.542, 14.241], [0.049, 7.833, 8.096], [7.177, 6.852, 13.465], [2.859, 7.511, 6.695], [1.823, 2.516, 16.107], [9.984, 9.557, 6.096], [6.974, 0.589, 12.988], [9.77, 0.587, 6.588], [8.878, 3.696, 22.532], [1.886, 8.947, 22.538], [7.129, 10.361, 23.017], [3.629, 1.301, 24.546], [0.562, 2.514, 20.302], [4.63, 9.427, 16.127], [0.103, 1.878, 15.268], [5.38, 2.448, 24.12], [8.848, 1.85, 19.166], [7.064, 2.392, 20.795], [3.634, 8.992, 24.497], [1.953, 8.745, 20.365], [7.318, 6.08, 17.368], [1.882, 6.225, 22.729], [7.132, 6.552, 24.541], [5.784, 4.696, 18.654], [7.13, 5.111, 23.016], [1.881, 3.698, 22.534], [2.296, 6.199, 15.651], [5.384, 3.694, 22.533], [3.63, 10.36, 23.02], [7.217, 4.894, 20.759], [8.88, 8.945, 22.535], [8.94, 3.482, 20.422], [0.132, 6.552, 24.543], [5.379, 0.974, 22.731], [7.131, 1.302, 24.542], [8.241, 4.476, 12.417], [9.064, 5.247, 16.438], [8.906, 4.644, 18.743], [8.88, 2.449, 24.117], [3.632, 3.743, 24.491], [3.656, 4.669, 20.97], [1.883, 7.696, 24.121], [1.881, 0.975, 22.73], [0.13, 1.303, 24.544], [3.633, 6.55, 24.542], [10.044, 2.596, 13.062], [10.35, 0.768, 17.039], [7.217, 9.915, 20.842], [0.131, 10.362, 23.02], [3.631, 5.111, 23.015], [9.056, 8.669, 20.497], [0.069, 10.183, 20.851], [5.322, 3.572, 20.333], [3.788, 0.725, 19.072], [5.331, 9.891, 18.882], [1.92, 10.414, 18.929], [3.536, 7.634, 20.524], [5.382, 7.697, 24.117], [1.881, 2.448, 24.119], [0.13, 8.993, 24.495], [5.212, 8.593, 20.463], [3.654, 10.201, 20.866], [3.321, 2.42, 20.111], [8.881, 0.972, 22.729], [0.248, 6.069, 19.314], [5.379, 8.946, 22.532], [7.053, 0.897, 19.435], [0.161, 6.16, 17.247], [5.382, 6.223, 22.727], [9.138, 9.85, 18.795], [7.128, 8.994, 24.492], [7.131, 4.257, 15.706], [7.131, 3.745, 24.493], [3.529, 8.205, 17.16], [0.128, 3.744, 24.49], [0.131, 5.112, 23.016], [8.882, 7.697, 24.12], [8.882, 6.224, 22.729], [7.183, 0.463, 17.363], [0.164, 0.886, 19.199], [8.808, 7.023, 19.44], [9.213, 6.475, 14.929], [4.68, 7.896, 12.526], [3.586, 9.016, 14.59], [1.807, 7.404, 16.742], [7.366, 5.91, 19.172], [3.904, 0.702, 16.869], [10.434, 0.092, 9.72], [8.72, 10.221, 16.902], [9.761, 3.54, 15.78], [5.424, 1.988, 18.998], [4.55, 3.405, 16.394], [8.69, 0.528, 15.088], [2.052, 7.734, 12.733], [1.515, 7.609, 18.706], [6.362, 7.227, 19.82], [5.09, 6.14, 15.914], [9.166, 3.274, 11.724], [3.474, 2.137, 15.858], [0.277, 7.633, 20.813], [0.946, 8.6, 15.899], [7.963, 2.007, 11.092], [8.552, 8.6, 16.526], [10.376, 4.907, 20.984], [1.703, 4.679, 19.179], [8.592, 8.944, 13.671], [5.788, 4.808, 16.672], [2.087, 3.659, 20.536]]}, "run_times": ["melt and quench of 2 cells with the learned potential PET-MAD, 64 runs (172 atoms): 2,213 to 8,244 s each on 4 vCPUs (AMD EPYC, Intel Xeon).", "r²SCAN relaxation, 128 runs (172 atoms): 115 to 1,035 s each on 16 vCPUs (AMD EPYC, Intel Xeon).", "HSE06 single point, 4 runs (172 atoms): 483 to 725 s each on 16 vCPUs (AMD EPYC, Intel Xeon)."]}